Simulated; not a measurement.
{"formula": "C2H6BaN8O4", "space_group": "C2/c", "property": "large polarons", "method": {"name": "r²SCAN+rVV10, by Fröhlich's model and Feynman's solution of it, from the band masses, the Born charges and the vibrations at Γ, with the response to a field in r²SCAN", "program": "dft", "known_error": "In our tests on six simple semiconductors and halides, the electrons' coupling lay within 20% of the value that follows from measurements in five (listed by Devreese, arXiv:cond-mat/0004497) and was half of it in CuCl (whose measured phonon we took from memory), and holes, edges of d or f bands and compounds of Pb, Bi or Po weren't tested."}, "notes": ["Masses are in electron masses, at the polar phonons' energy from each band edge, and α is the Fröhlich coupling. The model leaves out short-range forces, which can trap a carrier whatever its α.", "Here k is in the reciprocal vectors of the cell that is given.", "The remaining notes are on the crystal's structure and ground state.", "The gap in r²SCAN+rVV10 is typically 20 to 30% too narrow, by our tests."], "caution": "Some of these results are doubtful; see the notes after them.", "structure": {"cell": {"a": 15.451, "b": 6.156, "c": 9.143, "beta": 107.06}, "sites": [["Ba", "4e", 0, 0.1416, 0.25], ["C", "8f", 0.1931, 0.4619, 0.8533], ["O", "8f", 0.0101, 0.2451, 0.5673], ["O", "8f", 0.1077, 0.4836, 0.8116], ["N", "8f", 0.1644, 0.0228, 0.0072], ["N", "8f", 0.1678, 0.0971, 0.1413], ["N", "8f", 0.2461, 0.387, 0.7707], ["N", "8f", 0.25, 0.4878, 0.4921], ["H", "8f", 0.044, 0.3188, 0.9234], ["H", "8f", 0.0578, 0.3279, 0.6411], ["H", "8f", 0.2377, 0.4333, 0.5944]], "relaxed_in": "r²SCAN+rVV10", "starting_structure": "a measured one from the Crystallography Open Database"}, "values": {"electron_frohlich_coupling": 10.1, "electron_polaron_binding_meV": null, "electron_polaron_mass_m_e": null, "hole_frohlich_coupling": 9.52, "hole_polaron_binding_meV": null, "hole_polaron_mass_m_e": null, "mean_longitudinal_polar_phonon_meV": 40}, "ground_state": {"method": "r²SCAN+rVV10", "program": "dft", "energy_above_hull_meV_per_atom": 204, "magnetic_order": "none"}, "notes_on_the_results": {"notes": ["ε∞ is 2.75 and ε₀ is 5.80, and 1/ε∞ − 1/ε₀, as a mean over directions, is 0.192. The longitudinal polar modes that screen most lie between 13 and 214 meV. One mean stands for them only roughly.", "Electrons, at the zone-boundary point k = (1, 0, 0): the conductivity mass is 5.0, and α uses ⟨√m⟩² = 6.0. Summed over the polar modes, α is 10.15, and with a mean phonon of 39 meV the length √(ħ/2mω) is 4.0 Å. The polaron is bound by 537 meV, and its mass is 1600. With the band's anisotropy, the coupling is taken to add to the polaron's mass as α = 12.39 would in a round band. By direction and band, the masses run from about 2.4 to 16 or more, so one mass stands for them only roughly. The polaron's binding and mass count as no value, since so strongly coupled a carrier may well trap itself and hop, which a large polaron's model doesn't describe. At Γ the conduction bands are within 0.05 eV of this edge, which a parabola with that conductivity mass wouldn't be, so the electrons' values are rough.", "Holes, at Γ: the conductivity mass is 4.5, and α uses ⟨√m⟩² = 5.6. Summed over the polar modes, α is 9.52, and with a mean phonon of 42 meV the length √(ħ/2mω) is 4.0 Å. The polaron is bound by 525 meV, and its mass is 1700. With the band's anisotropy, the coupling is taken to add to the polaron's mass as α = 12.68 would in a round band. By direction and band, the masses run from about 2.5 to 33 or more, so one mass stands for them only roughly. The polaron's binding and mass count as no value, since so strongly coupled a carrier may well trap itself and hop, which a large polaron's model doesn't describe."]}, "run_times": {"this_property": ["r²SCAN+rVV10 finite-difference Γ-point phonons with their ground state (42 atoms, 30 k-points): 8.8 min on 16 vCPUs (Intel Xeon).", "r²SCAN DFPT permittivity and Born charges with their ground state (42 atoms, 30 k-points, further k-points of its own for the field's response): 43 s on 16 vCPUs (Intel Xeon).", "r²SCAN+rVV10 single point with band energies, 2 runs (42 atoms, 30 k-points, bands at 105 k-points): 27 to 35 s each on 16 vCPUs (Intel Xeon).", "Together these used 2.8 vCPU-hours."]}}